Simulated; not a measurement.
{"formula": "CuSCN", "space_group": "P6_3mc", "property": "self-trapping of a carrier as a small polaron", "of": {"carrier": "hole"}, "method": {"name": "r²SCAN supercell at one k-point, searched from several distortions in PBEsol, with the carrier's self-interaction avoided by taking its energy from an orbital of the distorted, neutral cell and its forces from a run with a twentieth of it", "program": "VASP 6.6.1, with our DFT code for the permittivities", "known_error": "In 34 cases in oxides and halides, of which only three were free holes, it agreed with measurement on whether a carrier traps itself."}, "notes": ["A starting distortion around a single atom was calculated for Cu, S and N, and for no other element.", "The remaining notes are on the crystal's structure and ground state.", "r²SCAN puts Cu's and Ag's filled d levels too high, so such a compound's gap is typically 0.6 to 1.1 eV too narrow, and can close."], "structure": {"cell": {"a": 3.789, "c": 10.915}, "sites": [["Cu", "2b", "1/3", "2/3", 0], ["C", "2b", "1/3", "2/3", 0.2793], ["N", "2b", "1/3", "2/3", 0.1726], ["S", "2b", "1/3", "2/3", 0.4315]], "relaxed_in": "r²SCAN", "starting_structure": "a calculated one from the Materials Project"}, "values": {"trapping_energy_eV": 0.0}, "ground_state": {"method": "r²SCAN", "program": "our DFT code", "energy_above_hull_meV_per_atom": 286, "magnetic_order": "none"}, "notes_on_the_results": {"notes": ["The supercell has 56 atoms, and its images lie 10.0 Å apart. In that cell, at one mean-value k-point, away from Γ, VASP relaxed five starting distortions with PBEsol, in which none bound the hole, and then the likeliest of them with r²SCAN. In r²SCAN, at that k-point, the undistorted cell's highest filled orbital is 67% on Cu, 24% on S and 8% on N, counting only what lies within spheres about the atoms.", "No self-trapped hole was found. From the likeliest starting structure it spread too far to count as localised in both functionals, even when the forces that it exerts on the atoms were artificially increased. So the trapping energy is given as 0. A large polaron, wider than the cell, isn't ruled out."]}, "run_times": {"this_property": ["Our DFT code, r²SCAN single point (8 atoms, 108 k-points): 6 s on 4 vCPUs (Intel Xeon 6975P-C).", "Our DFT code, r²SCAN DFPT Γ-point phonons, permittivity and Born charges with their ground state (8 atoms, 147 k-points, further k-points of its own for the field's response): 1.9 min on 4 vCPUs (Intel Xeon Platinum 8259CL)."]}}